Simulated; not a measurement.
{"formula": "SrNi3Rh4O12", "space_group": "Im-3", "property": "relaxed structure and formation energy", "method": {"name": "r²SCAN+U (U = 2.4 eV on Ni)", "program": "dft", "known_error": "On oxides and halides with a U in our tests, it missed measured formation enthalpies by 0.03 eV per atom and volumes by 1% on average. Its competing phases and elements may have used any of our builds. Put on one zero, their energies agreed within 0.13 meV per atom in nine of ten, but about one magnetic run in fifty ended in another state."}, "notes": ["A learned potential took the relaxation's first steps, and DFT finished it. No distortion of lower symmetry was looked for, except any that an order of spins or orbitals brings, so the crystal may be unstable against one.", "The hull is built from a list of measured and predicted phases of these elements, in the same method. Most of those were relaxed by a learned potential and then loosely by DFT, which in a few left the potential's cell as it was.", "The energies of the metals with a U, and of O₂, F₂ and Cl₂, each have a shift that is fitted to measured formation enthalpies.", "The states at the Fermi level are averaged over about 0.1 eV.", "The formation energy is relative to fcc Sr (ferromagnetic in r²SCAN, unlike the real metal; the moments lower that metal by about 8 meV per Sr atom), Ni's fitted energy, fcc Rh and O₂'s fitted energy.", "Our list of phases has no other structure of this formula, so none was compared.", "The calculation leaves out spin–orbit coupling, which is strong on Rh, and can change or remove the moments, and with them the order and any gap.", "r²SCAN+U can choose the wrong magnetic order, or give one to a crystal that really has none."], "caution": "Some of these results are doubtful; see the notes after them.", "values": {"formation_energy_eV_per_atom": -1.245, "energy_above_hull_meV_per_atom": 87, "band_gap_eV": 0.0, "states_at_fermi_level_per_eV_per_atom": 0.36, "unenhanced_sommerfeld_coefficient_mJ_per_K2_per_mol_of_atoms": 0.86, "density_g_per_cm3": 6.93, "volume_Å3_per_atom": 10.4, "magnetic_order": "ferrimagnetic", "kind_of_order_is_decided_in_this_method": false, "net_moment_μB_per_formula_unit": 2.0, "dimensions_of_bonding": 3, "is_polar": false, "nearest_neighbours_Å": {"Ni–O": 1.93, "Rh–O": 2.0, "Sr–O": 2.68}, "neighbours": {"Sr": "12 O at 2.68 Å [SrO₁₂ icosahedron]", "Ni": "8 O (4 at 1.93 and 4 at 2.79 Å) [NiO₄ square, angles 87 to 93°]", "Rh": "6 O at 2.00 Å [RhO₆ octahedron]", "O": "2 Ni at 1.93 and 2.79 Å, 2 Rh at 2.00 Å and 1 Sr at 2.68 Å"}, "shortest_distances_of_other_pairs_Å": {"Sr–Rh": 3.23, "Ni–Rh": 3.23, "Sr–Ni": 3.73, "Ni–Ni": 3.73, "Rh–Rh": 3.73}, "lowest_mixture_of_other_formulas": [{"formula": "RhO2", "space_group": "P4_2/mnm", "share_of_atoms": 0.375, "formation_energy_eV_per_atom": -1.055, "structure_is_from": "the Materials Project"}, {"formula": "Sr2Rh3O8", "space_group": "C2/m", "share_of_atoms": 0.325, "formation_energy_eV_per_atom": -1.743, "structure_is_from": "Alexandria"}, {"formula": "NiO", "space_group": "Fm-3m", "share_of_atoms": 0.3, "formation_energy_eV_per_atom": -1.234, "structure_is_from": "the Materials Project"}], "energy_above_that_mixture_meV_per_atom": 87}, "structure": {"cell": {"a": 7.464}, "sites": [["Sr", "2a", 0, 0, 0], ["Ni", "6b", 0, 0.5, 0.5], ["Rh", "8c", 0.25, 0.25, 0.25], ["O", "24g", 0, 0.1777, 0.3117]], "relaxed_in": "r²SCAN+U (U = 2.4 eV on Ni)", "before_relaxation": {"source": "a calculated one from the Open Quantum Materials Database", "space_group": "Im-3", "cell": {"a": 7.506}, "sites": [["Sr", "2a", 0, 0, 0], ["Ni", "6b", 0, 0.5, 0.5], ["Rh", "8c", 0.25, 0.25, 0.25], ["O", "24g", 0, 0.179, 0.3112]]}}, "notes_on_the_results": {"notes": ["Through its 12 O, Sr shares faces with 8 Rh, edges with 6 Ni, and corners with 12 Ni. Through its 8 O, Ni shares edges with 2 Sr, 4 Ni and 8 Rh, and corners with 4 Sr. Through its 6 O, Rh shares faces with 2 Sr, edges with 6 Ni, and corners with 6 Rh (Rh–O–Rh 138°).", "The magnetic order is undecided, since the lowest states are too close to rank with confidence.", "Occupations of the d shells' natural orbitals, out of 1 for each spin, with U = 2.4 eV on Ni: Ni, majority 1.00 × 2, 0.99 × 2, 0.89 and minority 1.00, 0.99 × 2, 0.26, 0.08.", "The electrons with a U may settle in several states, and this is the lowest that a search found in this cell.", "The crystal comes out as a metal with its U, which suits insulators: a U favours moments, and an order of charges or orbitals that would open a gap can be missed."]}, "run_times": {"relaxation_and_ground_state": ["The learned potential PET-OMat, first guess at the structure, which DFT may not use (20 atoms): 7 s on 4 vCPUs (AMD EPYC).", "r²SCAN+U single point, 12 runs (20 atoms): from 8 s (5×5×5 k-mesh, light settings) to 27 s (4×4×4 k-mesh, spin-polarised) on 4 vCPUs, summing to 2.9 min.", "r²SCAN+U single point, 9 runs (spin-polarised): from 8 s (20 atoms, 5×5×5 k-mesh, light settings) to 48 s (40 atoms, 108 k-points, light settings) on 16 vCPUs (AMD EPYC), summing to 4.1 min.", "r²SCAN+U search for the lowest filling of the orbitals, 2 runs (20 atoms, 3×3×3 k-mesh, spin-polarised, light settings): 11 to 73 s each on 4 vCPUs (AMD EPYC).", "r²SCAN+U relaxation, 6 runs: from 11 s (20 atoms, 6×6×6 k-mesh, 5 steps) to 3.9 min (40 atoms, 256 k-points, spin-polarised, 5 steps) on 16 vCPUs (AMD EPYC), summing to 10 min.", "r²SCAN+U single point, 5 runs (20 atoms, 5×5×5 k-mesh, spin-polarised, light settings): 25 s to 3.9 min each on 16 vCPUs (AMD EPYC), summing to 7.5 min.", "r²SCAN+U single point with band energies, 2 runs (20 atoms, 8×8×8 k-mesh, spin-polarised): 16 s (bands at 2 k-points) and 23 s (bands at 64 k-points) on 16 vCPUs (Intel Xeon).", "Together these used 6.3 vCPU-hours."]}}